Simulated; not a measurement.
{"formula": "Ge4P3", "space_group": "R-3m", "property": "electric field gradients and quadrupole couplings", "method": {"name": "r²SCAN+rVV10", "program": "dft", "known_error": "In our tests on 74 crystals, 83 quadrupole couplings of various elements lay typically 10% from the measured ones, and within 25% four times in five, though small ones can be far off."}, "notes": ["The gradients are for atoms at rest. Vzz is the tensor's principal value of largest size. A coupling is the size of eQVzz/h, for the isotope's tabulated quadrupole moment Q (Stone, IAEA, INDC(NDS)-0833, 2021). A site's number counts its element's sites in the structure's order."], "caution": "Some of these results are doubtful; see the notes after them.", "structure": {"cell": {"a": 3.664, "c": 32.432}, "sites": [["Ge", "6c", 0, 0, 0.135], ["Ge", "6c", 0, 0, 0.2897], ["P", "3a", 0, 0, 0], ["P", "6c", 0, 0, 0.4307]], "relaxed_in": "r²SCAN+rVV10", "starting_structure": "a calculated one from the Alexandria database"}, "values": {"sites": {"Ge1": {"Vzz_1e21_V_per_m2": -2.27, "asymmetry": 0.0, "Vzz_axis": "along c", "isotope": "73Ge", "quadrupole_coupling_size_MHz": 10.8, "highest_NQR_line_MHz": 1.79}, "Ge2": {"Vzz_1e21_V_per_m2": 0.44, "asymmetry": 0.0, "Vzz_axis": "along c", "isotope": "73Ge", "quadrupole_coupling_size_MHz": 2.07, "highest_NQR_line_MHz": 0.345}, "P1": {"Vzz_1e21_V_per_m2": 0.26, "asymmetry": 0.0}, "P2": {"Vzz_1e21_V_per_m2": 0.03}}}, "ground_state": {"method": "r²SCAN+rVV10", "program": "dft", "energy_above_hull_meV_per_atom": 120, "magnetic_order": "none"}, "notes_on_the_results": {"notes": ["At Ge2, a coarser mesh of k-points changes the gradient by 9%.", "By Löwdin's projections, Ge1's p orbital along the axis of Vzz holds 0.86 electrons, and the two across it 0.77 each on average; Ge2's p orbital along the axis of Vzz holds 0.73 electrons, and the two across it 0.73 each on average. These counts move charge from anions to cations, so they compare only between sites with like neighbours, and to about 0.03 electron. In our tests an imbalance of under 0.2 electron followed the gradient poorly.", "At P1 and P2, a coarser mesh of k-points may change the gradient by up to a quarter, or by 0.04 × 10²¹ V/m² where it is small.", "At P2 the asymmetry comes out as 0.00. Only Vzz is given as a value, and it shows only that the gradient is near zero, since in a metal so small a one may be mostly the k-mesh's noise."]}, "run_times": {"this_property": ["r²SCAN+rVV10 single point with electric field gradients, 2 runs (7 atoms): 6 s (1,568 k-points) and 9 s (3,456 k-points) on 16 vCPUs (AMD EPYC).", "r²SCAN+rVV10 single point (7 atoms, 784 k-points): 13 s on 4 vCPUs (AMD EPYC).", "Together these used 4.9 vCPU-minutes."]}}